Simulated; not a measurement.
{"formula": "NH4GaBP2O8(OH)", "space_group": "P2_1/c", "property": "band gap under pressure", "method": {"name": "r²SCAN, from cells of slightly less and more volume with the shape and atoms relaxed, at 0 K", "program": "dft", "known_error": "In our tests of r²SCAN on nine mostly stiff crystals without moments, the gap's dE/d ln V was on average 1.0 eV from the measured one and its dE/dP 7 meV per GPa, though a soft crystal's error per GPa can be many times that."}, "notes": ["The remaining notes are on the crystal's structure and ground state.", "The gap in r²SCAN is typically 20 to 30% too narrow, by our tests."], "structure": {"cell": {"a": 9.398, "b": 8.274, "c": 9.619, "beta": 103.88}, "sites": [["N", "4e", 0.1747, 0.0967, 0.0651], ["H", "4e", 0.1043, 0.1875, 0.0201], ["H", "4e", 0.1421, 0.0512, 0.153], ["H", "4e", 0.175, 0.0057, -0.0076], ["H", "4e", 0.2777, 0.1426, 0.1017], ["H", "4e", 0.3928, 0.074, 0.5], ["Ga", "4e", 0.2082, 0.6544, 0.9345], ["B", "4e", 0.3318, 0.0617, 0.6933], ["P", "4e", 0.074, 0.5599, 0.2048], ["P", "4e", 0.4174, 0.7403, 0.7247], ["O", "4e", 0.0767, 0.5137, 0.8036], ["O", "4e", 0.0804, 0.661, 0.0736], ["O", "4e", 0.1124, 0.6545, 0.3457], ["O", "4e", 0.1866, 0.083, 0.7201], ["O", "4e", 0.3083, 0.0468, 0.5356], ["O", "4e", 0.3504, 0.6289, 0.817], ["O", "4e", 0.3535, 0.7157, 0.566], ["O", "4e", 0.4076, 0.5799, 0.2682], ["O", "4e", 0.4137, 0.2091, 0.7413]], "relaxed_in": "r²SCAN", "starting_structure": "a measured one from the Crystallography Open Database"}, "values": {"gap_slope_with_pressure_meV_per_GPa": 93.7, "gap_slope_with_log_volume_eV": -4.07, "least_direct_gap_slope_with_log_volume_eV": -3.98, "hydrostatic_bulk_modulus_GPa": 43.4}, "ground_state": {"method": "r²SCAN", "program": "dft", "energy_above_hull_meV_per_atom": 0, "band_gap_eV": 5.71, "magnetic_order": "none"}, "notes_on_the_results": {"notes": ["With 2% less and more volume (steps of 0.02 in ln V), and the shape and atoms relaxed, the pressure changes by +0.89 and −0.85 GPa, which is a bulk modulus of 43.4 GPa. Each 1% of volume changes a by 0.25%, b by 0.63% and c by 0.25%, and the angles too.", "The r²SCAN gap changes by +83 meV when squeezed and by −80 meV when stretched, so dE/d ln V is −4.07 eV and dE/dP is 93.7 meV per GPa.", "The least direct gap changes by +82 meV when squeezed and by −77 meV when stretched, so its dE/d ln V is −3.98 eV and its dE/dP is 91.7 meV per GPa."]}, "run_times": {"this_property": ["r²SCAN relaxation in a fixed cell, 9 runs (76 atoms, 60 k-points): from 15 s (1 step) to 2.8 min (7 steps) on 16 vCPUs, summing to 17 min.", "r²SCAN single point with band energies, 3 runs (76 atoms, 18 k-points): from 13 s (bands at 23 k-points) to 38 s (bands at 22 k-points) on 16 vCPUs, summing to 75 s.", "Together these used 4.9 vCPU-hours."]}}